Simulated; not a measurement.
{"formula": "Tl3Mg2UTe6", "space_group": "C2/m", "property": "Bader charges", "method": {"name": "r²SCAN+rVV10, with Bader's analysis of the density", "program": "our DFT code", "known_error": "In our tests on over 100 crystals, our DFT code's and VASP's mean charges of an element differed by 0.01 e in the median, and by about 0.3 e at most, in perchlorates, where our DFT code's match a calculation with all the electrons."}, "notes": ["A Bader charge is not an oxidation state: in a salt it's usually smaller, and in an alloy it also counts how the atoms share the space.", "Our own script averages the atoms' charges, and gives any maximum of the density on a bond between two like atoms of a non-metal or metalloid to those atoms.", "The values leave out spin–orbit coupling.", "The remaining notes are on the crystal's structure and ground state.", "A partly filled 5f shell has several states in r²SCAN, and a calculation can end in one that is up to 0.1 eV per atom above the lowest, with another gap and another ranking of the magnetic orders.", "The ground state's moments on uranium are the spins alone, without the orbital moments that spin–orbit coupling brings. The real moments on uranium, and their order, may be quite different, or they may vanish.", "With moments on an open 5f shell, the gap in r²SCAN+rVV10 was typically one to two thirds of HSE06's in our tests, both without spin–orbit coupling, which may narrow them.", "r²SCAN+rVV10 can choose the wrong magnetic order, or give one to a crystal that really has none."], "caution": "The crystal's structure or ground state is in some doubt; see the notes after the results.", "structure": {"cell": {"a": 7.435, "b": 12.887, "c": 8.422, "beta": 107.05}, "sites": [["Tl", "2a", 0, 0, 0], ["Tl", "4g", 0, 0.3343, 0], ["Mg", "4h", 0, 0.1671, 0.5], ["U", "2d", 0, 0.5, 0.5], ["Te", "4i", 0.2366, 0, 0.7113], ["Te", "8j", 0.2368, 0.3333, 0.709]], "relaxed_in": "r²SCAN+rVV10", "starting_structure": "a calculated one from the Alexandria database"}, "values": {"mean_charges_e": {"Tl": 0.47, "Mg": 1.64, "U": 1.75, "Te": -1.07}, "mean_basin_volumes_Å3": {"Tl": 31.3, "Mg": 7.0, "U": 22.0, "Te": 42.6}}, "ground_state": {"method": "r²SCAN+rVV10", "program": "our DFT code", "energy_above_hull_meV_per_atom": 17, "magnetic_order": "antiferromagnetic"}, "notes_on_the_results": {"notes": ["The remaining notes are on the crystal's structure and ground state.", "The ground state's band edges weren't searched for again with spin–orbit coupling, so its gap with that may be too wide."]}, "run_times": {"this_property": ["Our DFT code, r²SCAN+rVV10 single point with Bader charges (24 atoms, 50 k-points, spin-polarised): 2.5 min on 16 vCPUs (Intel Xeon)."]}}